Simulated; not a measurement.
{"formula": "CeAs2P3", "space_group": "P2_1/m", "property": "electric field gradients and quadrupole couplings", "method": {"name": "r²SCAN", "program": "dft", "known_error": "In our tests on 74 crystals, none a known magnet or with a U, 83 quadrupole couplings lay typically 10% from the measured ones, but small ones can be far off, and in four salts with nearly degenerate d orbitals Fe's Mössbauer splittings were mostly 1.6 to 3 times too large."}, "notes": ["The gradients are for atoms at rest. Vzz is the tensor's principal value of largest size. A coupling is the size of eQVzz/h, for the isotope's tabulated quadrupole moment Q (Stone, IAEA, INDC(NDS)-0833, 2021). A site's number counts its element's sites in the structure's order.", "Spin–orbit coupling is left out, which can move the gradients at and beside Ce. In our tests it moved some heavy elements' by next to nothing, and Bi's in Bi₂Se₃ by over half.", "The gradients are those of the magnetic state, whose order, uneven filling of the orbitals or slight distortion can give a site a gradient or an asymmetry that the structure's symmetry forbids. Where it makes a site's atoms differ, the largest is given. An NQR line leaves out the hyperfine field of that order, which would split it.", "The remaining notes are on the crystal's structure and ground state.", "r²SCAN leaves the 4f electron of trivalent Ce at the Fermi level, which can make an insulator a metal. A partly filled 4f shell has several states in r²SCAN, and a calculation can end in one that is up to 0.1 eV per atom above the lowest.", "r²SCAN can give a metal moments that are too large, or that the real one lacks, and can choose the wrong order."], "caution": "Some of these results are doubtful; see the notes after them.", "values": {"sites": {"Ce": {"Vzz_1e21_V_per_m2": null}, "As": {"Vzz_1e21_V_per_m2": -27.0, "asymmetry": 0.6, "Vzz_axis": "at 87° to its shortest bond (to P)", "isotope": "75As", "quadrupole_coupling_size_MHz": 203, "highest_NQR_line_MHz": 107}, "P1": {"Vzz_1e21_V_per_m2": -11.2, "asymmetry": 0.49}, "P2": {"Vzz_1e21_V_per_m2": -7.66, "asymmetry": 0.16}}}, "structure": {"cell": {"a": 4.926, "b": 9.784, "c": 5.708, "beta": 107.23}, "sites": [["Ce", "2e", 0.0704, 0.25, 0.3833], ["As", "4f", 0.275, 0.551, 0.379], ["P", "2e", 0.2795, 0.25, 0.9308], ["P", "4f", 0.3823, 0.5938, 0.0194]], "relaxed_in": "r²SCAN", "starting_structure": "a calculated one, made by putting other elements into a structure from the Materials Project or the Crystallography Open Database and relaxing it with the learned potential PET-OMat"}, "ground_state": {"method": "r²SCAN", "program": "dft", "energy_above_hull_meV_per_atom": 12, "magnetic_order": "antiferromagnetic", "kind_of_order_is_decided_in_this_method": false}, "notes_on_the_results": {"notes": ["In 10²¹ V/m², Vzz comes out as +9.85 (asymmetry 0.76) at Ce. That isn't given as a value, since the f shell may be partly filled, and this calculation can't be relied on for which of its orbitals are filled.", "By Löwdin's projections, As's p orbital along the axis of Vzz holds 1.48 electrons, and the two across it 1.01 each on average. These counts move charge from anions to cations, so they compare only between sites with like neighbours, and to about 0.03 electron. In our tests such counts followed large changes of a gradient, but not always those of about 10%.", "At P1 and P2, a coarser mesh of k-points may change the gradient by up to a quarter, or by 0.04 × 10²¹ V/m² where it is small.", "The remaining notes are on the crystal's structure and ground state.", "The magnetic order is undecided, since the lowest states are too close to rank with confidence.", "The ground state's bands, in r²SCAN, touch or overlap only slightly, and that functional can close a real gap."]}, "run_times": {"this_property": ["r²SCAN single point with electric field gradients, 2 runs (24 atoms, spin-polarised): 8.2 min (162 k-points) and 26 min (400 k-points) on 16 vCPUs (Intel Xeon).", "r²SCAN single point (24 atoms, 192 k-points, spin-polarised): 9.3 min on 16 vCPUs (Intel Xeon).", "Together these used 12 vCPU-hours."]}}